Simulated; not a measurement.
{"formula": "C9H6CrO3", "space_group": "P2_1/m", "property": "orbital make-up of the electronic states", "method": {"name": "r²SCAN+rVV10, with Löwdin's projections of the states", "program": "our DFT code", "known_error": "In our tests on 61 crystals, our DFT code and VASP agreed within 0.05 eV on a centre and 1 point on a share nine times in ten, but another choice of orbitals often changes a share by 10 to 60% of itself, and typically moves a centre by 0.1 eV, or by 0.3 for an early metal's d and 0.7 for a metal's p."}, "notes": ["Our DFT code projects the states on free atoms' orbitals, made orthogonal by Löwdin's method, and our own script averages over energy, so counts and shares are approximate.", "A shell's centre is the mean energy of the middle 80% of its filled states, over all its element's atoms, and its marks are the means around their 10% and 90% points. Its count includes its share of the bonds, so a formally empty shell has one too.", "Energies are from the valence-band top, and states are counted down to −12 eV. A shell may have gaps between its marks, so its centre is a mean and needn't be a level. Weight in a distant band can pull a mark far out, and the centre too.", "The shares of the highest filled and the lowest empty state are means over any states that are degenerate with them. Those within 0.3 eV can differ, since a flatter band nearby can outweigh that state.", "The rest of the states lies in shells that aren't named, such as most elements' outer s, or in no orbital, as between the atoms. Most metals' empty p shells aren't projected on, so their neighbours' counts and shares take in part of that weight.", "The remaining notes are on the crystal's structure and ground state.", "In a crystal of molecules, the gap in r²SCAN+rVV10 was typically 35 to 45% narrower than by G₀W₀ in our tests."], "caution": "Some of these results are doubtful; see the notes after them.", "values": {"filled_shells": {"Cr 3d": {"electrons_per_atom": 5.3, "centre_eV": -1.3, "lower_mark_eV": -5.8, "upper_mark_eV": 0.0}, "H 1s": {"electrons_per_atom": 0.7, "centre_eV": -6.65, "lower_mark_eV": -10.7, "upper_mark_eV": -3.9}, "C 2p": {"electrons_per_atom": 2.7, "centre_eV": -5.52, "lower_mark_eV": -9.6, "upper_mark_eV": -2.4}, "O 2p": {"electrons_per_atom": 4.5, "centre_eV": -5.92, "lower_mark_eV": -8.7, "upper_mark_eV": -2.6}}, "shares_within_0.3_eV_of_the_valence_band_top_percent": {"Cr 3d": 59, "C 2p": 20, "O 2p": 19, "the rest": 2}, "shares_within_0.3_eV_of_the_conduction_band_bottom_percent": {"C 2p": 85, "O 2p": 5, "Cr 3d": 3, "the rest": 6}, "shares_of_the_highest_filled_state_percent": {"Cr 3d": 55, "C 2p": 24, "O 2p": 20, "the rest": 2}, "shares_of_the_lowest_empty_state_percent": {"C 2p": 87, "O 2p": 5, "Cr 3d": 1, "the rest": 6}}, "structure": {"cell": {"a": 5.878, "b": 10.782, "c": 6.422, "beta": 99.8}, "sites": [["Cr", "2e", 0.1669, 0.25, 0.4828], ["H", "4f", 0.1074, 0.0187, 0.7316], ["H", "4f", 0.2559, 0.6345, 0.3968], ["H", "4f", 0.4698, 0.1351, 0.8642], ["C", "2e", 0.944, 0.25, 0.2491], ["C", "4f", 0.099, 0.6843, 0.3358], ["C", "4f", 0.1053, 0.1192, 0.7369], ["C", "4f", 0.3115, 0.1851, 0.8108], ["C", "4f", 0.3252, 0.1347, 0.3592], ["O", "2e", 0.7957, 0.25, 0.1048], ["O", "4f", 0.4275, 0.0631, 0.2759]], "relaxed_in": "r²SCAN+rVV10", "starting_structure": "a measured one from the Crystallography Open Database"}, "ground_state": {"method": "r²SCAN+rVV10", "program": "our DFT code", "energy_above_hull_meV_per_atom": 354, "magnetic_order": "none"}, "notes_on_the_results": {"notes": ["What a shell has below the lowest energy that is counted, as in the 2s bands of N, O and F, is left out, so its count can be short. That limit may run through a band here, so the marks and centres of H 1s may depend on it."]}, "run_times": {"this_property": ["Our DFT code, r²SCAN+rVV10 single point with density of states (38 atoms, 60 k-points, 540-point k-mesh for the density of states): 56 s on 16 vCPUs (AMD EPYC)."]}}